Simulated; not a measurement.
{"formula": "MnRh6Ga", "space_group": "P4/mmm", "property": "relaxed structure and formation energy", "method": {"name": "r²SCAN", "program": "dft", "known_error": "On magnetic metals in our tests, it missed measured formation enthalpies by 0.08 eV per atom and volumes by 2% on average. Its competing phases and elements may have used any of our builds. Put on one zero, their energies agreed within 0.13 meV per atom in nine of ten, but about one magnetic run in fifty ended in another state."}, "notes": ["A learned potential took the relaxation's first steps, and DFT finished it. No distortion of lower symmetry was looked for, except any that an order of spins or orbitals brings, so the crystal may be unstable against one.", "The hull is built from a list of measured and predicted phases of these elements, in the same method. Most of those were relaxed by a learned potential and then loosely by DFT, which in a few left the potential's cell as it was.", "In our tests the cohesive energies of 22 transition metals missed by 0.4 eV per atom on average, and a compound carries its elements' errors in proportion.", "The states at the Fermi level are averaged over about 0.1 eV.", "A label such as Rh1 counts that element's sites, in the structure's order.", "The formation energy is relative to antiferromagnetic δ-Mn (lower in r²SCAN than its usual form), fcc Rh and α-Ga.", "Our list of phases has no other structure of this formula, so none was compared.", "r²SCAN can give a metal moments that are too large, or that the real one lacks, and can choose the wrong order."], "structure": {"cell": {"a": 5.378, "c": 3.79}, "sites": [["Mn", "1a", 0, 0, 0], ["Rh", "2f", 0, 0.5, 0], ["Rh", "4k", 0.2495, 0.2495, 0.5], ["Ga", "1c", 0.5, 0.5, 0]], "relaxed_in": "r²SCAN", "before_relaxation": {"source": "a calculated one from the Alexandria database", "space_group": "P4/mmm", "cell": {"a": 5.423, "c": 3.815}, "sites": [["Mn", "1a", 0, 0, 0], ["Rh", "2f", 0, 0.5, 0], ["Rh", "4k", 0.2484, 0.2484, 0.5], ["Ga", "1c", 0.5, 0.5, 0]]}}, "values": {"formation_energy_eV_per_atom": -0.268, "energy_above_hull_meV_per_atom": 73, "cohesive_energy_eV_per_atom": 5.11, "band_gap_eV": 0.0, "states_at_fermi_level_per_eV_per_atom": 0.77, "unenhanced_sommerfeld_coefficient_mJ_per_K2_per_mol_of_atoms": 1.81, "density_g_per_cm3": 11.24, "volume_Å3_per_atom": 13.7, "magnetic_order": "antiferromagnetic", "kind_of_order_is_decided_in_this_method": true, "net_moment_μB_per_formula_unit": 0.0, "dimensions_of_bonding": 3, "is_polar": false, "nearest_neighbours_Å": {"Mn–Rh": 2.68, "Rh–Rh": 2.68, "Rh–Ga": 2.69}, "neighbours": {"Mn": "12 Rh (8 at 2.68 and 4 at 2.69 Å) [cuboctahedron]", "Rh1": "8 Rh at 2.68 Å, 2 Mn at 2.69 Å and 2 Ga at 2.69 Å [cuboctahedron]", "Rh2": "2 Mn at 2.68 Å, 8 Rh (6 at 2.68 and 2 at 2.69 Å) and 2 Ga at 2.69 Å [cuboctahedron]", "Ga": "12 Rh at 2.69 Å [cuboctahedron]"}, "shortest_distances_of_other_pairs_Å": {"Mn–Mn": 3.79, "Ga–Ga": 3.79, "Mn–Ga": 3.8}, "lowest_mixture_of_other_formulas": [{"formula": "Rh2MnGa", "space_group": "Fm-3m", "share_of_atoms": 0.5, "formation_energy_eV_per_atom": -0.681, "structure_is_from": "the Materials Project"}, {"formula": "Rh", "share_of_atoms": 0.5}], "energy_above_that_mixture_meV_per_atom": 73}, "run_times": {"relaxation_and_ground_state": ["The learned potential PET-OMat, first guess at the structure, which DFT may not use (8 atoms): 10 s on 4 vCPUs (AMD EPYC).", "r²SCAN single point, 6 runs (spin-polarised): from 7 s (8 atoms, 90 k-points) to 26 s (8 atoms, 784 k-points) on 4 vCPUs (AMD EPYC), summing to 1.9 min.", "r²SCAN single point, 3 runs (16 atoms, spin-polarised): from 11 s (192 k-points, light settings) to 19 s (400 k-points) on 16 vCPUs (AMD EPYC), summing to 42 s.", "r²SCAN relaxation, 3 runs (spin-polarised): from 13 s (8 atoms, 350 k-points, 5 steps) to 16 s (16 atoms, 180 k-points, 6 steps) on 16 vCPUs, summing to 42 s.", "r²SCAN single point with band energies (16 atoms, 400 k-points, bands at 106 k-points, spin-polarised): 30 s on 16 vCPUs (AMD EPYC).", "Together these used 39 vCPU-minutes."]}}